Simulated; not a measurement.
{"formula": "Cs2Rb2IrO4", "space_group": "C2/m", "property": "band gap and magnetic moments under pressure", "method": {"name": "r²SCAN, from cells of slightly less and more volume with the shape and atoms relaxed, at 0 K", "program": "dft", "known_error": "In our tests of r²SCAN on nine mostly stiff crystals without moments, the gap's dE/d ln V was on average 1.0 eV from the measured one and its dE/dP 7 meV per GPa, though a soft crystal's error per GPa can be many times that, and those tests say nothing of a magnet's slopes."}, "notes": ["The slopes leave out spin–orbit coupling, which can change them.", "The remaining notes are on the crystal's structure and ground state.", "With spin–orbit coupling a gap in r²SCAN is usually too narrow, so it needn't be nearer the real one than the gap without.", "The magnetic orders were compared without spin–orbit coupling, which is strong on Ir, and can change which is lowest.", "r²SCAN can choose the wrong magnetic order, or give one to a crystal that really has none."], "caution": "Some of these results are doubtful; see the notes after them.", "structure": {"cell": {"a": 10.308, "b": 6.642, "c": 6.39, "beta": 109.43}, "sites": [["Cs", "4i", 0.3867, 0, 0.1709], ["Rb", "4i", 0.1931, 0, 0.5907], ["Ir", "2a", 0, 0, 0], ["O", "8j", 0.1109, 0.2038, 0.1891]], "relaxed_in": "r²SCAN", "starting_structure": "a calculated one, made by putting other elements into a structure from the Materials Project or the Crystallography Open Database and relaxing it with the learned potential PET-OMat"}, "values": {"gap_slope_with_pressure_meV_per_GPa": -25.6, "gap_slope_with_log_volume_eV": 0.63, "least_direct_gap_slope_with_log_volume_eV": 0.54, "log_moment_slope_with_log_volume": 0.06, "hydrostatic_bulk_modulus_GPa": 24.7}, "ground_state": {"method": "r²SCAN", "program": "dft", "energy_above_hull_meV_per_atom": 0, "band_gap_eV": 1.05, "band_gap_with_spin_orbit_eV": 0.93, "magnetic_order": "antiferromagnetic"}, "notes_on_the_results": {"notes": ["With 2% less and more volume (steps of 0.02 in ln V), and the shape and atoms relaxed, in the same magnetic order, the pressure changes by +0.53 and −0.45 GPa, which is a bulk modulus of 24.7 GPa. Each 1% of volume changes a by 0.37%, b by 0.17% and c by 0.66%, and the angles too.", "The r²SCAN gap changes by −14 meV when squeezed and by +12 meV when stretched, so dE/d ln V is 0.63 eV and dE/dP is −25.6 meV per GPa.", "The least direct gap changes by −11 meV when squeezed and by +10 meV when stretched, so its dE/d ln V is 0.54 eV and its dE/dP is −22.0 meV per GPa.", "The integral of the spin density's size, which is 0.36 μB per atom, changes by −0.13% when squeezed and by +0.12% when stretched, so d ln m/d ln V is 0.06.", "A slope of under 1 eV in the volume is within the method's error, so even its sign is unsure.", "The remaining notes are on the crystal's structure and ground state.", "Without a U, the gap in r²SCAN of a compound with moments on an open d shell can be several times too narrow."]}, "run_times": {"this_property": ["r²SCAN relaxation in a fixed cell, 7 runs (18 atoms, 100 k-points, spin-polarised): from 27 s (3 steps) to 66 s (4 steps) on 16 vCPUs (Intel Xeon), summing to 4.3 min.", "r²SCAN single point with band energies, 3 runs (18 atoms, 100 k-points, bands at 50 k-points, spin-polarised): 19 to 43 s each on 16 vCPUs (Intel Xeon), summing to 99 s.", "Together these used 95 vCPU-minutes."]}}